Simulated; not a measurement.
{"formula": "Y2CoRhGa", "space_group": "Imm2", "property": "Bader charges", "method": {"name": "r²SCAN, with Bader's analysis of the density", "program": "our DFT code", "known_error": "In our tests on over 100 crystals, our DFT code's and VASP's mean charges of an element differed by 0.01 e in the median, and by about 0.3 e at most, in perchlorates, where our DFT code's match a calculation with all the electrons."}, "notes": ["A Bader charge is not an oxidation state: in a salt it's usually smaller, and in an alloy it also counts how the atoms share the space.", "Our own script averages the atoms' charges, and gives any maximum of the density on a bond between two like atoms of a non-metal or metalloid to those atoms.", "Electrons between the atoms, as in an electride, count as an atom's unless the density has a maximum there.", "The remaining notes are on the crystal's structure and ground state.", "r²SCAN puts the magnetic metals Cr, Fe and Co too low in energy beside many of their compounds, so one that has been made can seem unstable, most of all where that element is among its competing phases.", "r²SCAN can give a metal moments that are too large, or that the real one lacks, and can choose the wrong order."], "values": {"mean_charges_e": {"Y": 1.57, "Co": -0.93, "Rh": -1.61, "Ga": -0.59}, "mean_basin_volumes_Å3": {"Y": 15.9, "Co": 19.1, "Rh": 24.7, "Ga": 20.8}}, "structure": {"cell": {"a": 4.196, "b": 8.341, "c": 5.507}, "sites": [["Y", "4d", 0, 0.2928, 0], ["Co", "2a", 0, 0, 0.2662], ["Rh", "2a", 0, 0, 0.7133], ["Ga", "2b", 0, 0.5, 0.5118]], "relaxed_in": "r²SCAN", "starting_structure": "a calculated one from the Open Quantum Materials Database"}, "ground_state": {"method": "r²SCAN", "program": "our DFT code", "energy_above_hull_meV_per_atom": 67, "magnetic_order": "ferromagnetic"}, "run_times": {"this_property": ["Our DFT code, r²SCAN single point with Bader charges (5 atoms, 1,152 k-points, spin-polarised): 2.6 min on 4 vCPUs (AMD EPYC)."]}}